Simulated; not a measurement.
{"formula": "FeNi2Rh", "space_group": "I4/mmm", "property": "magnetocrystalline anisotropy and orbital moments", "method": {"name": "r²SCAN with spin–orbit coupling, in the projected form, by second variation, summed by tetrahedra", "program": "dft", "known_error": "On 20 ferromagnetic metals in our tests, given their measured structures and orders, it had the measured easy direction for 16 and the anisotropy constant within a factor of two for 10, but another order can reverse its sign. r²SCAN has no unique form for spins that can tilt. On 60 random magnets with small cells, in the DFT code but with smearing, older PAW data and coarser k-meshes, the spin–orbit part in its multicollinear form, which we trust less, differed from the projected form's by a median of 21%, and had the other sign for 6. In the projected form, second variation came within 10% of self-consistent runs for 56 of the 58 of those that had both."}, "notes": ["The anisotropy field is 2K/M, the magnetic hardness is √(K/μ₀M²), and the bound on the energy product is for a coercivity as large as that field.", "The anisotropy is for 0 K, and includes the dipolar energy. We haven't tested the orbital moments against measurements.", "The remaining notes are on the crystal's structure and ground state.", "r²SCAN puts the magnetic metals Cr, Fe and Co too low in energy beside many of their compounds, so one that has been made can seem unstable, most of all where that element is among its competing phases.", "r²SCAN can give a metal moments that are too large, or that the real one lacks, and can choose the wrong order."], "caution": "The crystal's structure or ground state is in some doubt; see the notes after the results.", "structure": {"cell": {"a": 3.599, "c": 7.33}, "sites": [["Fe", "2a", 0, 0, 0], ["Ni", "4d", 0, 0.5, 0.25], ["Rh", "2b", 0, 0, 0.5]], "relaxed_in": "r²SCAN", "starting_structure": "a calculated one from the Alexandria database"}, "values": {"anisotropy_constant_MJ_per_m3": 0.77, "anisotropy_energy_meV_per_magnetic_atom": 0.076, "easy_axis": "c", "direction_is_clear_of_the_k_point_error": true, "anisotropy_field_T": 1.4, "magnetic_hardness_parameter": 0.73, "bound_on_the_energy_product_kJ_per_m3": 366, "spin_magnetisation_T": 1.36, "orbital_moments_μB": {"spins along c": {"Fe": 0.053, "Ni": 0.053, "Rh": 0.058}, "spins along a": {"Fe": 0.058, "Ni": 0.045, "Rh": 0.061}}}, "ground_state": {"method": "r²SCAN", "program": "dft", "energy_above_hull_meV_per_atom": 20, "magnetic_order": "ferromagnetic"}, "notes_on_the_results": {"notes": ["Spin–orbit coupling is added to the collinear state by second variation. In r²SCAN the spin moments within atomic spheres are Fe 3.23, Ni 0.86, Rh 0.87 μB. The magnetic atoms are taken to be those of Fe and Ni.", "The easy axis is c. Spins at right angles to it, along a, cost 0.076 meV per magnetic atom more, so K = 0.77 MJ/m³, to within about 0.05 from the k-points and how they are summed.", "In meV per magnetic atom, the energy along a less that along c is made of +0.077 from spin–orbit coupling in second variation with smearing, +0.002 from removing the smearing and −0.003 from the dipolar fields between the atoms (without a sample's shape). Half the change in each element's spin–orbit energy is Fe +0.007, Ni −0.019, Rh +0.087. That splits what two elements cause together equally between them, and would add up to the first part if second order were exact.", "Orbital moments are means over a site's atoms, projected on orthogonalised (Löwdin) atomic orbitals, in second variation, and positive where parallel to the atom's spin.", "The dipolar part is summed over the spin density of the run without spin–orbit coupling. It leaves out each atom's field on itself, taking an atom to be all the points that lie nearest to it.", "In its projected form, r²SCAN sees the spin density only along the direction that is being tested, so a tilt of the spins away from that direction has no exchange field.", "The finest k-mesh has 6,912 points. The directions' energies are summed on it by tetrahedra, which have no smearing but converge more slowly with the k-mesh. The density, the spin and orbital moments and the elements' shares have a Gaussian smearing of 0.1 eV. The PAW data and the cutoff, of 561 eV, are the defaults of the DFT code.", "The remaining notes are on the crystal's structure and ground state.", "The crystal lies 20 meV per atom above another structure of this formula, one from Alexandria in space group P4/mmm.", "The ground state leaves out spin–orbit coupling, which is strong on Rh, and can change or remove the moments, and with them the order and any gap."]}, "run_times": {"this_property": ["r²SCAN single point (4 atoms, 864 k-points, spin-polarised): 13 s on 4 vCPUs (Intel Xeon).", "NumPy and SciPy, dipolar sum over the spin density: 2 s on 4 vCPUs (Intel Xeon).", "r²SCAN single point with force-theorem magnetic anisotropy, continued from the converged state (4 atoms, 864 k-points, 6,912-point k-mesh for the non-self-consistent bands, spin-polarised): 1.7 min on 4 vCPUs (Intel Xeon).", "Together these used 7.8 vCPU-minutes."]}}